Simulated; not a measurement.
{"formula": "SrIr4Ga2Ge4", "space_group": "I-42m", "property": "band gap under pressure", "method": {"name": "r²SCAN, from cells of slightly less and more volume with the shape and atoms relaxed, at 0 K", "program": "dft", "known_error": "In our tests of r²SCAN on nine mostly stiff crystals without moments, the gap's dE/d ln V was on average 1.0 eV from the measured one and its dE/dP 7 meV per GPa, though a soft crystal's error per GPa can be many times that."}, "notes": ["The remaining notes are on the crystal's structure and ground state.", "In an intermetallic compound, boride, carbide or silicide of a transition metal, the gap in r²SCAN can be too wide as well as too narrow.", "With spin–orbit coupling a gap in r²SCAN is usually too narrow, so it needn't be nearer the real one than the gap without."], "caution": "Some of these results are doubtful; see the notes after them.", "values": {"gap_slope_with_pressure_meV_per_GPa": 0.1, "gap_slope_with_log_volume_eV": -0.02, "least_direct_gap_slope_with_log_volume_eV": -0.05, "hydrostatic_bulk_modulus_GPa": 150}, "structure": {"cell": {"a": 6.685, "c": 8.933}, "sites": [["Sr", "2a", 0, 0, 0], ["Ir", "8i", 0.1668, 0.1668, 0.4066], ["Ga", "4c", 0, 0.5, 0], ["Ge", "8i", 0.1823, 0.1823, 0.6947]], "relaxed_in": "r²SCAN", "starting_structure": "a calculated one, made by putting other elements into a structure from the Materials Project or the Crystallography Open Database and relaxing it with the learned potential PET-OMat"}, "ground_state": {"method": "r²SCAN", "program": "dft", "energy_above_hull_meV_per_atom": 0, "band_gap_eV": 0.14, "band_gap_with_spin_orbit_eV": 0.0, "magnetic_order": "none"}, "notes_on_the_results": {"notes": ["With 1% less and more volume (steps of 0.01 in ln V), and the shape and atoms relaxed, the pressure changes by +1.54 and −1.47 GPa, which is a bulk modulus of 150 GPa. Each 1% of volume changes a by 0.38% and c by 0.23%.", "The r²SCAN gap changes by 0 meV when squeezed and by 0 meV when stretched, so dE/d ln V is −0.02 eV and dE/dP is 0.1 meV per GPa.", "The least direct gap changes by 0 meV when squeezed and by −1 meV when stretched, so its dE/d ln V is −0.05 eV and its dE/dP is 0.3 meV per GPa.", "A slope of under 1 eV in the volume is within the method's error, so even its sign is unsure.", "Spin–orbit coupling closes the gap in r²SCAN, so these values, which leave it out, may be far off."]}, "run_times": {"this_property": ["r²SCAN relaxation in a fixed cell, 5 runs (11 atoms, 192 k-points): from 5 s (1 step) to 17 s (4 steps) on 16 vCPUs (AMD EPYC), summing to 57 s.", "r²SCAN single point with band energies, 3 runs (11 atoms, 5×5×5 k-mesh): from 15 s (bands at 60 k-points) to 17 s (bands at 71 k-points) on 4 vCPUs (AMD EPYC), summing to 47 s.", "Together these used 18 vCPU-minutes."]}}